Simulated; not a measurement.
{"formula": "KLiY2Te4", "space_group": "Cmcm", "property": "orbital make-up of the electronic states", "method": {"name": "r²SCAN+rVV10, with Löwdin's projections of the states", "program": "our DFT code", "known_error": "In our tests on 61 crystals, our DFT code and VASP agreed within 0.05 eV on a centre and 1 point on a share nine times in ten, but another choice of orbitals often changes a share by 10 to 60% of itself, and typically moves a centre by 0.1 eV, or by 0.3 for an early metal's d and 0.7 for a metal's p."}, "notes": ["Our DFT code projects the states on free atoms' orbitals, made orthogonal by Löwdin's method, and our own script averages over energy, so counts and shares are approximate.", "A shell's centre is the mean energy of the middle 80% of its filled states, over all its element's atoms, and its marks are the means around their 10% and 90% points. Its count includes its share of the bonds, so a formally empty shell has one too.", "Energies are from the valence-band top, and states are counted down to −17 eV. A shell may have gaps between its marks, so its centre is a mean and needn't be a level. Weight in a distant band can pull a mark far out, and the centre too.", "The shares of the highest filled and the lowest empty state are means over any states that are degenerate with them. Those within 0.3 eV can differ, since a flatter band nearby can outweigh that state.", "The rest of the states lies in shells that aren't named, such as most elements' outer s, or in no orbital, as between the atoms. Most metals' empty p shells aren't projected on, so their neighbours' counts and shares take in part of that weight.", "The d shell of Y is wide enough to take in part of the neighbours' states, so its weight in the filled states can be too high.", "These states are calculated without spin–orbit coupling, which would split Te 5p.", "The remaining notes are on the crystal's structure and ground state.", "The gap in r²SCAN+rVV10 is typically 20 to 30% too narrow, by our tests.", "With spin–orbit coupling a gap in r²SCAN+rVV10 is usually too narrow, so it needn't be nearer the real one than the gap without."], "structure": {"cell": {"a": 4.446, "b": 14.732, "c": 15.545}, "sites": [["K", "4c", 0, 0.1146, 0.25], ["Li", "4c", 0, 0.8386, 0.25], ["Y", "8f", 0, 0.3662, 0.0641], ["Te", "4a", 0, 0, 0], ["Te", "4c", 0, 0.4385, 0.25], ["Te", "8f", 0, 0.269, 0.6104]], "relaxed_in": "r²SCAN+rVV10", "starting_structure": "a calculated one from the Alexandria database"}, "values": {"filled_shells": {"K 3p": {"electrons_per_atom": 6.0, "centre_eV": -13.56, "lower_mark_eV": -13.6, "upper_mark_eV": -13.5}, "Y 4d": {"electrons_per_atom": 1.8, "centre_eV": null, "lower_mark_eV": null, "upper_mark_eV": -1.0}, "Te 5s": {"electrons_per_atom": 1.7, "centre_eV": -10.23, "lower_mark_eV": -10.6, "upper_mark_eV": -9.7}, "Te 5p": {"electrons_per_atom": 4.8, "centre_eV": -1.78, "lower_mark_eV": -3.1, "upper_mark_eV": -0.6}}, "shares_within_0.3_eV_of_the_valence_band_top_percent": {"Te 5p": 94, "Y 4d": 4, "the rest": 2}, "shares_within_0.3_eV_of_the_conduction_band_bottom_percent": {"Y 4d": 81, "Te 5p": 10, "Te 5s": 1, "the rest": 8}, "shares_of_the_highest_filled_state_percent": {"Te 5p": 97, "Y 4d": 1, "the rest": 1}, "shares_of_the_lowest_empty_state_percent": {"Y 4d": 84, "Te 5p": 7, "Te 5s": 1, "the rest": 8}}, "ground_state": {"method": "r²SCAN+rVV10", "program": "our DFT code", "energy_above_hull_meV_per_atom": 32, "magnetic_order": "none"}, "notes_on_the_results": {"notes": ["Part of Y 4d lies far down, among the s bands, which pull its lower mark down to −8.5 eV, and can pull its centre too, which comes out at −2.48 eV, so neither is given as a value.", "The highest energy at which K 3p holds most of the states is −13.50 eV, and the next band begins 2.45 eV above that."]}, "run_times": {"this_property": ["Our DFT code, r²SCAN+rVV10 single point with density of states (16 atoms, 108 k-points, 676-point k-mesh for the density of states): 82 s on 16 vCPUs (Intel Xeon)."]}}